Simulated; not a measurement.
{"formula": "Ba3Th2UN6", "space_group": "C2/m", "property": "plasma frequency and Fermi velocity", "method": {"name": "r²SCAN", "program": "The DFT code and BoltzTraP2 26.3.1", "known_error": "In our tests on 28 metals, its plasma frequencies missed the measured ones by 13% in the median and were mostly too high, most of all in the magnets Fe and FeSn, at 1.7 and 2.6 times the measured."}, "notes": ["BoltzTraP2 interpolated the bands from 1045 irreducible k-points. The sums over the Fermi surface are at 300 K, without spin–orbit coupling. The plasma frequency is Drude's, unscreened. All electrons are taken to have one mean free path λ, which isn't calculated. Correlations that make electrons heavier are left out.", "In reality an actinide's 5f bands are much changed by spin–orbit coupling and by correlation, which are left out, so these figures are only a rough guide wherever those bands reach the Fermi level.", "These are the figures of the magnetic order that is given, and can change much with that order.", "The remaining notes are on the crystal's structure and ground state.", "A partly filled 5f shell has several states in r²SCAN, and a calculation can end in one that is up to 0.1 eV per atom above the lowest, with another gap and another ranking of the magnetic orders. In our tests, r²SCAN's volumes for metals with moments on uranium ran from 4% too small to 7% too large. In our tests against measurement, r²SCAN bound U₂N₃ too strongly, by 0.12 to 0.15 eV per atom, though it had UN's formation energy right.", "DFT can miss strong correlation in the 5f bands of uranium, so the real states at the Fermi level may be quite different.", "r²SCAN can give a metal moments that are too large, or that the real one lacks, and can choose the wrong order."], "caution": "The crystal's structure or ground state is in some doubt; see the notes after the results.", "structure": {"cell": {"a": 6.404, "b": 11.08, "c": 6.77, "beta": 108.36}, "sites": [["Ba", "2a", 0, 0, 0], ["Ba", "4g", 0, 0.3339, 0], ["Th", "4h", 0, 0.1667, 0.5], ["U", "2d", 0, 0.5, 0.5], ["N", "4i", 0.2493, 0, 0.6857], ["N", "8j", 0.2164, 0.3445, 0.6821]], "relaxed_in": "r²SCAN", "starting_structure": "a calculated one from the Alexandria database"}, "values": {"plasma_frequency_eV": 2.33, "rms_fermi_velocity_1e5_m_per_s": 4.35, "resistivity_times_mean_free_path_1e-16_ohm_m2": 40.8, "lowest_plasma_frequency_eV": 1.99, "highest_plasma_frequency_eV": 2.64, "resistivity_times_mean_free_path_along_best_axis_1e-16_ohm_m2": 33.4, "resistivity_times_mean_free_path_along_worst_axis_1e-16_ohm_m2": 49.7}, "ground_state": {"method": "r²SCAN", "program": "dft", "energy_above_hull_meV_per_atom": 0, "magnetic_order": "antiferromagnetic", "kind_of_order_is_decided_in_this_method": false}, "notes_on_the_results": {"notes": ["The plasma frequency is 2.64 eV normal to the bc plane, 2.32 along b and 1.99 along c, with a root mean square of 2.33. On their own k-mesh, these sums have 0.21 states per eV and atom at the Fermi level.", "The resistivity times λ is 33.4 × 10⁻¹⁶ Ω m² at 4° from the normal to the bc plane, 42.6 along b and 49.7 at 4° from c, with a harmonic mean of 40.8.", "The remaining notes are on the crystal's structure and ground state.", "The ground state's moments on uranium are the spins alone, without the orbital moments that spin–orbit coupling brings. The real moments on uranium, and their order, may be quite different, and in many such metals they vanish.", "The magnetic order is undecided, since the lowest states are too close to rank with confidence."]}, "run_times": {"this_property": ["r²SCAN single point with band energies, 9 runs (24 atoms, 256 k-points, spin-polarised): from 2.1 min (bands at 145 k-points) to 4.8 min (bands at 320 k-points) on 16 vCPUs, summing to 27 min.", "BoltzTraP2, band interpolation and Boltzmann transport, 4 runs (24 atoms, 14 bands): from 4 s (55 irreducible k-points) to 7 s (1,045 irreducible k-points) on 4 vCPUs (AMD EPYC), summing to 20 s.", "Together these used 7.3 vCPU-hours."]}}